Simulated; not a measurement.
{"formula": "RbNpVO6", "space_group": "C2", "property": "band gap", "method": {"name": "HSE06, without phonons or spin–orbit coupling", "program": "dft", "known_error": "We have no test on such magnets, and in our tests on four magnetic dioxides of actinides HSE06 missed the measured gap by 0.3 eV on average."}, "notes": ["Spin–orbit coupling, which is left out, splits a partly filled f shell, and may change this gap markedly.", "The remaining notes are on the crystal's structure and ground state.", "A partly filled 5f shell has several states in r²SCAN, and a calculation can end in one that is up to 0.1 eV per atom above the lowest, with another gap and another ranking of the magnetic orders.", "The ground state's moments on neptunium are the spins alone, without the orbital moments that spin–orbit coupling brings. The real moments on neptunium, and their order, may be quite different, or they may vanish.", "r²SCAN puts the filled 5f levels of neptunium too high and the empty ones too low, so the real gap may be much wider than r²SCAN's, as it was by 1.5 to 2 eV in our tests of three dioxides.", "r²SCAN can choose the wrong magnetic order, or give one to a crystal that really has none."], "caution": "The crystal's structure or ground state is in some doubt; see the notes after the results.", "structure": {"cell": {"a": 5.052, "b": 11.036, "c": 6.096, "beta": 96.32}, "sites": [["Rb", "2a", 0, 0, 0], ["Np", "2b", 0, 0.702, 0.5], ["V", "2b", 0, 0.4206, 0.5], ["O", "4c", 0.141, 0.5238, 0.3417], ["O", "4c", 0.2486, 0.7028, 0.7307], ["O", "4c", 0.2466, 0.8402, 0.3501]], "relaxed_in": "r²SCAN", "starting_structure": "a calculated one from the Alexandria database"}, "values": {"band_gap_eV": 3.61, "gap_type": "direct", "valence_top_at": "Γ", "conduction_bottom_at": "Γ", "least_direct_gap_eV": 3.61, "band_gap_with_spin_orbit_eV": null, "sizes_of_the_largest_moments_within_atomic_spheres_μB": {"Np": 0.81}}, "ground_state": {"method": "r²SCAN", "program": "dft", "energy_above_hull_meV_per_atom": 5, "band_gap_eV": 1.23, "band_gap_with_spin_orbit_eV": 0.97, "magnetic_order": "ferromagnetic", "kind_of_order_is_decided_in_this_method": false}, "notes_on_the_results": {"notes": ["Both edges belong to the majority spin.", "HSE06 with spin–orbit coupling isn't set up here for magnets. The change that the coupling makes in r²SCAN would leave a gap of 3.34 eV, but what it does to this partly filled shell there needn't hold in HSE06.", "The remaining notes are on the crystal's structure and ground state.", "The magnetic order is undecided, since the lowest states are too close to rank with confidence.", "The gap depends on the order: in r²SCAN and on the same k-points, another state, with opposed spins and no net moment, has a gap that is 0.10 eV wider."]}, "run_times": {"this_property": ["HSE06 single point with band energies, 2 runs (9 atoms, 45 k-points, bands at 5 k-points, spin-polarised): 2.2 min each on 16 vCPUs (Intel Xeon).", "PBEsol+U single point, 2 runs (9 atoms, 3×3×3 k-mesh, spin-polarised): 5 to 6 s each on 4 vCPUs (AMD EPYC).", "PBEsol+U search for the lowest filling of the orbitals (9 atoms, 3×3×3 k-mesh, spin-polarised, light settings): 27 s on 4 vCPUs (AMD EPYC).", "Together these used 73 vCPU-minutes."]}}